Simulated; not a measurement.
{"formula": "Pd5AlSb", "space_group": "P4/mmm", "property": "optical response and colour of a metal", "method": {"name": "r²SCAN", "program": "dft", "known_error": "In our tests on 21 metals, its reflectance near 633 nm missed the measured one by 4 percentage points in the median, but by 19 to 28 in copper, TiN and AuAl₂, and in an earlier test by 38 in VN."}, "notes": ["The spectrum is that of independent particles, without local fields or spin–orbit coupling. The free electrons' damping isn't calculated, but taken as 0.1 eV. The transitions between bands are smeared by 0.1 eV, and their lifetimes, which would smooth peaks and dips, are left out.", "A reflectance is a flat surface's at normal incidence, and the colour is that of its mirror reflection in daylight. They and ε are means over polarisations. The film is free-standing and has that mean ε, and the sunlight is AM1.5G. The sphere is far smaller than the wavelength, and a value for a range is a mean over photon energy.", "The lowest plasmon is taken as the first energy at which ε₁ rises through zero with an ε₂ under 2, or under 5 if that zero is sharp."], "caution": "The crystal's structure or ground state is in some doubt; see the notes after the results.", "structure": {"cell": {"a": 4.037, "c": 6.927}, "sites": [["Pd", "1a", 0, 0, 0], ["Pd", "4i", 0, 0.5, 0.2869], ["Al", "1b", 0, 0, 0.5], ["Sb", "1c", 0.5, 0.5, 0]], "relaxed_in": "r²SCAN", "starting_structure": "a calculated one from the Alexandria database"}, "values": {"unscreened_plasma_energy_of_free_electrons_eV": 4.4, "least_unscreened_plasma_energy_over_polarisations_eV": 4.3, "polarisation_of_plasmon_and_onset": "none, as they are those of the mean ε", "lowest_plasmon_eV": null, "interband_onset_eV": null, "reflectance_percent": {"450 nm": 53, "550 nm": 56, "633 nm": 62, "650 nm": 63}, "permittivity_at_633_nm": {"ε1": -7.7, "ε2": 16}, "interband_ε2": {"0.5 eV": 41, "0.75 eV": 68, "1 eV": 68, "1.25 eV": 38, "1.5 eV": 23, "2 eV": 15, "3 eV": 11, "5 eV": 6.0}, "plasmonic_quality_−ε1/ε2_at_633_nm": 0.48, "colour_CIELAB": {"L*": 80, "a*": 3, "b*": 3, "C*": 4}, "sunlight_absorbed_by_an_opaque_piece_percent": 35, "daylight_through_a_10_nm_film_percent": 29, "width_of_hyperbolic_range_eV": 0.0, "absorption_of_a_small_sphere_in_water_um2_per_um3": {"400 to 700 nm": 20, "700 to 1350 nm": 4.1}, "mean_interband_ε2_from_800_to_2500_nm": 51}, "ground_state": {"method": "r²SCAN", "program": "dft", "energy_above_hull_meV_per_atom": 78, "magnetic_order": "none"}, "notes_on_the_results": {"notes": ["The free electrons' plasma energy is 4.40 eV (4.5 across c and 4.3 along c). The mean ε₁ first rises through zero at 0.56 eV, but with an ε₂ of 56 that is too damped to count as a plasmon. The mean ε has no plasmon up to 24 eV.", "Up to 8 eV, the mean ε₂ of the transitions between bands has a local peak of 77 at 0.9 eV. It is already over 1 at 0.3 eV, the lowest energy that is looked at, so no onset is given.", "The absorption of a small sphere of it in water has no strong, clear peak between 0.5 and 5 eV, but rises to 68 μm² per μm³ by 5 eV. The sphere's plasmon needs ε₁ near −3.5 and a small ε₂.", "From 4.72 eV to 5.44 eV, ε₁ is negative for one polarisation and positive for another, and that is the widest of several such stretches. But to count as hyperbolic it has to be larger in size than ε₂ in both, and no such range is 0.05 eV wide. Within that stretch it comes nearest at 5.00 eV, where ε is −0.69 + 6.2i across c and 0.78 + 5.9i along c.", "The remaining notes are on the crystal's structure and ground state.", "Another structure of this formula, one from OQMD in space group P4/mmm too but with its atoms arranged differently, lies 58 meV per atom below the crystal."]}, "run_times": {"this_property": ["r²SCAN single point with independent-particle optics (7 atoms, 512 k-points, 116 bands, k·p interpolation between the k-points): 47 s on 4 vCPUs (AMD EPYC)."]}}